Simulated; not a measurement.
{"formula": "CrNi5", "space_group": "Cmmm", "property": "magnetic ground state among collinear orders", "method": {"name": "r²SCAN", "program": "dft", "known_error": "On metals of V to Ni other than oxides and halides in our tests, it told rightly whether a magnet has a net moment or is an antiferromagnet in 82 of 96, made strong magnets' net moments 14% too large on average, and gave moments to 13 of 22 that have no magnetic order. Its competing phases and elements may have used one too. Put on one zero, their energies agreed within 0.13 meV per atom in nine of ten, but about one magnetic run in fifty ended in another state."}, "notes": ["The moments are spins alone, and a site's is that within a sphere whose radius is about 0.4 of its atom's shortest bond.", "A label such as Ni1 counts that element's sites, in the structure's order.", "The polarisation is averaged over about 0.1 eV.", "Moments that are too large can reverse the polarisation's sign, as they do in iron.", "r²SCAN puts the magnetic metals Cr, Fe and Co too low in energy beside many of their compounds, so one that has been made can seem unstable, most of all where that element is among its competing phases.", "In our tests r²SCAN made most magnetic metals' net moments too large, a few by over half. A weak moment can be several times too large, and even a large one may not be real."], "caution": "Some of these results are doubtful; see the notes after them.", "structure": {"cell": {"a": 3.505, "b": 10.517, "c": 3.528}, "sites": [["Cr", "2a", 0, 0, 0], ["Ni", "2c", 0.5, 0, 0.5], ["Ni", "4i", 0, 0.3333, 0], ["Ni", "4j", 0, 0.1688, 0.5]], "relaxed_in": "r²SCAN", "starting_structure": "a calculated one from the Alexandria database"}, "values": {"magnetic_order": "ferromagnetic", "kind_of_order_is_decided_in_this_method": false, "net_moment_μB_per_formula_unit": 5.09, "magnetisation_T": 0.91, "site_moments_μB": {"Cr": 2.4, "Ni1": 0.6, "Ni2": 0.57, "Ni3": 0.52}, "spin_polarisation_at_fermi_level_percent": 11, "list_of_orders": [{"order": "parallel spins", "energy_meV_per_magnetic_atom": 0}, {"order": "spins opposed in all of the Cr–Cr pairs at 3.50 Å, all at 3.53 Å and half at 5.54 Å", "energy_meV_per_magnetic_atom": 3.4}, {"order": "spins opposed in none of the Cr–Cr pairs at 3.50 Å, none at 3.53 Å and half at 5.54 Å", "energy_meV_per_magnetic_atom": 15.5}, {"order": "parallel spins on Cr with Ni2 and Ni3 opposed", "energy_meV_per_magnetic_atom": 17.4}]}, "ground_state": {"method": "r²SCAN", "program": "dft", "energy_above_hull_meV_per_atom": 28}, "notes_on_the_results": {"notes": ["By their coarse meshes of k-points, the list's energies can be several meV off.", "The magnetic order is undecided, since the lowest states are too close to rank with confidence. One of them has a net moment of 2.3 μB per formula unit, and the values are for another.", "This is the lowest state found from nine collinear starts. The list's distances and energies, per Cr or Ni atom, are from rougher runs with fewer k-points, on the structure relaxed from parallel spins. With the two compared states relaxed and with the full k-points, the best other state lies 2.9 meV per Cr or Ni atom higher. The list leaves out further states, from +23 up."]}}